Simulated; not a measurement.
{"formula": "Tl2AgSrCl5", "space_group": "Cmc2_1", "property": "electric field gradients and quadrupole couplings", "method": {"name": "r²SCAN+rVV10", "program": "dft", "known_error": "In our tests on 74 crystals, 83 quadrupole couplings of various elements lay typically 10% from the measured ones, and within 25% four times in five, though small ones can be far off."}, "notes": ["The gradients are for atoms at rest. Vzz is the tensor's principal value of largest size. A coupling is the size of eQVzz/h, for the isotope's tabulated quadrupole moment Q (Stone, IAEA, INDC(NDS)-0833, 2021). A site's number counts its element's sites in the structure's order.", "Spin–orbit coupling is left out, which can move the gradients at and beside Tl. In our tests it moved some heavy elements' by next to nothing, and Bi's in Bi₂Se₃ by over half.", "We haven't compared a gradient at Tl1 and Tl2 with measurement, so the known error doesn't cover it.", "The remaining notes are on the crystal's structure and ground state.", "r²SCAN+rVV10 puts Cu's and Ag's filled d levels too high, so such a compound's gap is typically 1 to 2 eV too narrow, and can close.", "With spin–orbit coupling a gap in r²SCAN+rVV10 is usually too narrow, so it needn't be nearer the real one than the gap without."], "caution": "Some of these results are doubtful; see the notes after them.", "values": {"sites": {"Tl1": {"Vzz_1e21_V_per_m2": 6.25, "asymmetry": 0.39}, "Tl2": {"Vzz_1e21_V_per_m2": 5.87, "asymmetry": 0.1}, "Ag": {"Vzz_1e21_V_per_m2": 7.85, "asymmetry": 0.34}, "Sr": {"Vzz_1e21_V_per_m2": -2.18, "asymmetry": 0.86, "isotope": "87Sr", "quadrupole_coupling_size_MHz": 16.1, "highest_NQR_line_MHz": 2.51}, "Cl1": {"Vzz_1e21_V_per_m2": 4.96, "asymmetry": 0.71, "Vzz_axis": "along a", "isotope": "35Cl", "quadrupole_coupling_size_MHz": 9.8, "highest_NQR_line_MHz": 5.3}, "Cl2": {"Vzz_1e21_V_per_m2": -2.17, "asymmetry": 0.48, "Vzz_axis": "at 70° to its shortest bond (to Sr)", "isotope": "35Cl", "quadrupole_coupling_size_MHz": 4.28, "highest_NQR_line_MHz": 2.22}, "Cl3": {"Vzz_1e21_V_per_m2": -1.3, "asymmetry": 0.97, "Vzz_axis": "at 74° to its shortest bond (to Sr)", "isotope": "35Cl", "quadrupole_coupling_size_MHz": 2.57, "highest_NQR_line_MHz": 1.47}, "Cl4": {"Vzz_1e21_V_per_m2": 2.28, "asymmetry": 0.37, "Vzz_axis": "along its bonds to Ag and Sr", "isotope": "35Cl", "quadrupole_coupling_size_MHz": 4.5, "highest_NQR_line_MHz": 2.3}, "Cl5": {"Vzz_1e21_V_per_m2": 4.11, "asymmetry": 0.24, "Vzz_axis": "at 12° to its shortest bond (to Ag)", "isotope": "35Cl", "quadrupole_coupling_size_MHz": 8.12, "highest_NQR_line_MHz": 4.1}}}, "structure": {"cell": {"a": 4.336, "b": 18.173, "c": 12.842}, "sites": [["Tl", "4a", 0, 0.1083, 0], ["Tl", "4a", 0, 0.1222, 0.3829], ["Ag", "4a", 0, 0.4856, 0.2277], ["Sr", "4a", 0, 0.2061, 0.6819], ["Cl", "4a", 0, 0.0504, 0.6375], ["Cl", "4a", 0, 0.2884, 0.0329], ["Cl", "4a", 0, 0.3071, 0.3284], ["Cl", "4a", 0, 0.3638, 0.6864], ["Cl", "4a", 0, 0.4969, 0.922]], "relaxed_in": "r²SCAN+rVV10", "starting_structure": "a calculated one from the Alexandria database"}, "ground_state": {"method": "r²SCAN+rVV10", "program": "dft", "energy_above_hull_meV_per_atom": 36, "magnetic_order": "none"}, "notes_on_the_results": {"notes": ["By Löwdin's projections, Cl1's p orbital along the axis of Vzz holds 1.81 electrons, and the two across it 1.85 each on average; Cl4's p orbital along the axis of Vzz holds 1.83 electrons, and the two across it 1.83 each on average; Cl5's p orbital along the axis of Vzz holds 1.82 electrons, and the two across it 1.82 each on average. These counts move charge from anions to cations, so they compare only between sites with like neighbours, and to about 0.03 electron. In our tests an imbalance of under 0.2 electron followed the gradient poorly.", "Where the asymmetry is near 1, Vzz's sign and axis say little."]}, "run_times": {"this_property": ["r²SCAN+rVV10 single point with electric field gradients (18 atoms, 80 k-points): 26 s on 16 vCPUs (Intel Xeon).", "r²SCAN+rVV10 single point (18 atoms, 80 k-points): 36 s on 16 vCPUs (Intel Xeon).", "Together these used 17 vCPU-minutes."]}}